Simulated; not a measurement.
{"formula": "La4RhAl", "space_group": "F-43m", "property": "relaxed structure and formation energy", "method": {"name": "r²SCAN", "program": "dft", "known_error": "On alloys and other crystals with few anions or none in our tests, it missed measured formation enthalpies by 0.05 eV per atom and volumes by 1.5% on average. Its competing phases and elements may have used any of our builds. Put on one zero, their energies agreed within 0.13 meV per atom in nine of ten, but about one magnetic run in fifty ended in another state."}, "notes": ["A learned potential took the relaxation's first steps, and DFT finished it. No distortion of lower symmetry was looked for, except any that an order of spins or orbitals brings, so the crystal may be unstable against one.", "The hull is built from a list of measured and predicted phases of these elements, in the same method. Most of those were relaxed by a learned potential and then loosely by DFT, which in a few left the potential's cell as it was.", "In our tests the cohesive energies of 22 transition metals missed by 0.4 eV per atom on average, and a compound carries its elements' errors in proportion.", "The states at the Fermi level are averaged over about 0.1 eV.", "A label such as La1 counts that element's sites, in the structure's order.", "The formation energy is relative to double hcp La, fcc Rh and fcc Al.", "Our list of phases has no other structure of this formula, so none was compared."], "caution": "Some of these results are doubtful; see the notes after them.", "values": {"formation_energy_eV_per_atom": -0.472, "energy_above_hull_meV_per_atom": 7, "cohesive_energy_eV_per_atom": 4.6, "band_gap_eV": 0.0, "states_at_fermi_level_per_eV_per_atom": 0.93, "unenhanced_sommerfeld_coefficient_mJ_per_K2_per_mol_of_atoms": 2.19, "density_g_per_cm3": 6.47, "volume_Å3_per_atom": 29.32, "magnetic_order": "ferromagnetic", "kind_of_order_is_decided_in_this_method": true, "net_moment_μB_per_formula_unit": 0.64, "dimensions_of_bonding": 3, "is_polar": false, "nearest_neighbours_Å": {"Al–Al": 2.89, "La–Rh": 2.9, "La–Al": 3.51}, "neighbours": {"La1": "3 Rh at 2.97 Å, 3 Al at 3.51 Å and 9 La (3 at 3.61, 3 at 3.70 and 3 at 3.97 Å)", "La2": "2 Al at 3.55 Å, 10 La (2 at 3.61, 4 at 3.72 and 4 at 3.73 Å) and 2 Rh at 3.62 Å", "La3": "2 Rh at 2.90 Å (148° apart), 2 Al at 3.57 Å and 10 La (2 at 3.70, 4 at 3.72 and 4 at 3.92 Å)", "Rh": "9 La (3 at 2.90, 3 at 2.97 and 3 at 3.62 Å)", "Al": "3 Al at 2.89 Å and 9 La (3 at 3.51, 3 at 3.55 and 3 at 3.57 Å) [icosahedron]"}, "lowest_mixture_of_other_formulas": [{"formula": "La7Rh3", "space_group": "P6_3mc", "share_of_atoms": 0.556, "formation_energy_eV_per_atom": -0.572, "structure_is_from": "the Materials Project"}, {"formula": "La3Al", "space_group": "P6_3/mmc", "share_of_atoms": 0.222, "formation_energy_eV_per_atom": -0.259, "structure_is_from": "the Materials Project"}, {"formula": "LaAl", "space_group": "Cmcm", "share_of_atoms": 0.222, "formation_energy_eV_per_atom": -0.466, "structure_is_from": "the Materials Project"}], "energy_above_that_mixture_meV_per_atom": 7}, "structure": {"cell": {"a": 14.119}, "sites": [["La", "16e", 0.0994, 0.0994, 0.0994], ["La", "24f", 0.3133, 0, 0], ["La", "24g", 0.5538, 0.25, 0.25], ["Rh", "16e", 0.8899, 0.8899, 0.8899], ["Al", "16e", 0.3225, 0.3225, 0.3225]], "relaxed_in": "r²SCAN", "before_relaxation": {"source": "a calculated one from the Alexandria database", "space_group": "F-43m", "cell": {"a": 14.122}, "sites": [["La", "16e", 0.1001, 0.1001, 0.1001], ["La", "24f", 0.3137, 0, 0], ["La", "24g", 0.5524, 0.25, 0.25], ["Rh", "16e", 0.8905, 0.8905, 0.8905], ["Al", "16e", 0.3232, 0.3232, 0.3232]]}}, "notes_on_the_results": {"notes": ["The relaxed crystal is itself among the listed phases, one from Alexandria.", "DFT often gives a metal weak moments that the real one lacks, so this one's may not be real."]}, "run_times": {"relaxation_and_ground_state": ["The learned potential PET-MAD, first guess at the structure, which DFT may not use (24 atoms): 11 s on 4 vCPUs (AMD EPYC).", "r²SCAN single point, 2 runs (24 atoms): 28 s (4×4×4 k-mesh, light settings) and 46 s (16 k-points, spin-polarised) on 4 vCPUs.", "r²SCAN single point, 12 runs (spin-polarised): from 37 s (24 atoms, 4×4×4 k-mesh, light settings) to 29 min (96 atoms, 32 k-points) on 16 vCPUs, summing to 70 min.", "r²SCAN relaxation (24 atoms, 4×4×4 k-mesh, spin-polarised, 5 steps): 86 s on 16 vCPUs (AMD EPYC).", "r²SCAN single point with band energies (24 atoms, 128 k-points, bands at 32 k-points, spin-polarised): 2.4 min on 16 vCPUs (AMD EPYC).", "Together these used 20 vCPU-hours."]}}